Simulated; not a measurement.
{"property": "structure and energy of a dislocation's core", "host": "Ru", "host_structure": "hcp", "dislocation": "basal ⟨a⟩ edge dislocation", "burgers_vector": "1/3⟨11-20⟩, 2.69 Å long", "line": "⟨1-100⟩", "glide_plane": "(0001)", "series": "The basal ⟨a⟩ edge dislocation by host and by form, and the dislocations of Ru.", "cell": "A periodic cell of 372 atoms, 4.7 Å long along the line, has two straight dislocations of opposite sign. Each lies 23 Å from the nearest other, and the cell was strained to cancel its mean normal stresses across the line, which leaves shear stresses of up to 1.7 GPa. Like dislocations repeat every 42 Å on a glide plane, which makes a split or spread core narrower than a lone one.", "method": "Plane-wave PAW DFT, at 0 K, with no vibrations or spin–orbit coupling. Every run has a cutoff of 330 eV (the middle of its fade, and below the program's default for many elements), with the DFT code's larger frozen core for Ru, and Gaussian smearing of 0.25 eV. PBEsol relaxed the structures, at its own lattice. The values in r²SCAN and RPBE are single points on those, scaled to each one's own volume. Each supercell's energy follows the DFT code's search for lower electronic states, magnetic ones included. Forces are under 0.005 eV/Å on a 1×1×4 k-mesh that is shifted by a quarter step. The final energies are on nine shifted meshes, of 1×1×8 in PBEsol, r²SCAN and RPBE. Their mean stands for one with 3×3 points across the line, and twice as many along it as each has.", "search": "Classical potentials, fitted to other crystals of this sort or to this one, relaxed 60 starts from elasticity, some after heating. DFT relaxed 2 of their lowest results. Only neutral cells of this period were tried.", "definition": "Energies are for each Å of one dislocation, as the mean of the two. The excess is over the same atoms in the perfect crystal, and depends on this cell. The core's energy is that less the array's anisotropic elastic energy, for unsplit dislocations with a core radius of b. So it includes the splitting, whose width this cell sets. The excess volume is the cell's over the crystal's for the same atoms, at the crystal's length along the line. It includes the change that would cancel the final meshes' mean normal stresses across the line, by linear elasticity.", "known_errors": "Three cores were compared with electron micrographs, within a check that failed on semiconductors. r²SCAN makes Al's Lomer core compact, as seen. In PBEsol, Ti's prismatic edge is 7% too narrow, and the partials of Al's 60° dislocation are 24% too far apart (18–36% by other fits, with 30% allowed). Energies, bond lengths and all other cores, including every bcc one, are unchecked. In 8 split or spread cores, a cell with about a third fewer atoms raised the core's energy by 0.02 eV/Å (13%) on average, so a lone dislocation's is probably much lower, as the cell squeezes the splitting. Those tests of size had coarser k-meshes. The structure and its widths are from the relaxation's coarse mesh. In 58 tests of r²SCAN, PBEsol and RPBE on small cells, these settings gave forces within 0.5% of those at 600 eV with the default cores.", "excess_energy_eV_per_ang": {"PBEsol": 2.148, "r²SCAN": 2.09, "RPBE": 1.907}, "agreement": "They span 0.241 eV/Å, or 12% of their mean size.", "in_PBEsol": {"core_energy_eV_per_ang": 0.601, "elastic_energy_eV_per_ang": 1.547, "prefactor_K_eV_per_ang": 1.017, "excess_volume_ang3_per_ang": 3.0, "crystal": {"lattice_ang": {"a": 2.691, "c": 4.248}, "stiffness_GPa": {"C11": 626, "C12": 201, "C13": 187, "C33": 705, "C44": 206}}}, "structure_in_PBEsol": {"about": "z is along the line, and y normal to (0001). The atoms nearest to a core are given as element, x, y and z in Å from its middle, and Löwdin charge in e (less the cell's mean).", "cell_ang": [[41.87, 0.0, 0.0], [0.07, 25.53, 2.33], [0.0, 0.0, 4.66]], "one of the two cores": {"atoms_unlike_the_crystal's_by_common_neighbour_analysis_in_4.66_ang_of_line": {"fcc": 4, "other": 10}, "least_and_greatest_Voronoi_volume_percent_over_the_crystal's": [-5.0, 11.8], "x_ang_at_which_the_edge_component's_slip_reaches_10_25_50_75_and_90_percent": [-7.6, -3.6, 0.5, 3.4, 7.5], "atoms": ["Ru 0.24 -0.40 0.55 -0.02", "Ru -1.02 -0.44 2.89 -0.02", "Ru 1.48 -0.46 2.90 -0.02", "Ru -2.25 -0.46 0.59 -0.02", "Ru 2.71 -0.46 0.61 -0.01", "Ru -3.50 -0.42 2.97 -0.01", "Ru 3.97 -0.39 2.99 -0.01", "Ru -4.76 -0.31 0.69 -0.01", "Ru 5.23 -0.28 0.70 -0.01", "Ru -6.04 -0.21 3.05 -0.01", "Ru 6.52 -0.19 3.06 -0.01", "Ru -7.33 -0.12 0.74 -0.01", "Ru -1.08 1.83 4.11 0.00", "Ru 0.19 1.85 1.77 0.00", "Ru 1.67 1.82 4.11 -0.02", "Ru -2.71 1.84 1.69 -0.02", "Ru 7.82 -0.11 0.75 -0.01", "Ru 3.35 1.82 1.64 -0.01", "Ru -4.24 1.87 3.94 -0.01", "Ru -8.65 -0.04 3.09 0.00", "Ru 4.78 1.88 3.93 -0.01", "Ru 9.14 -0.04 3.09 0.00", "Ru -5.65 1.94 1.59 -0.01", "Ru 6.18 1.95 1.58 0.00", "Ru -9.97 0.03 0.77 0.00", "Ru 0.23 -2.57 3.76 0.02", "Ru -1.04 -2.57 1.43 0.01", "Ru 1.52 -2.58 1.43 0.01", "Ru 10.47 0.03 0.77 0.00", "Ru -2.33 -2.56 3.77 0.01", "Ru 2.81 -2.55 3.78 0.01", "Ru -7.04 2.01 3.90 0.00", "Ru -3.62 -2.52 1.47 0.01", "Ru 4.10 -2.51 1.48 0.01", "Ru -4.91 -2.45 3.83 0.01", "Ru 7.57 2.02 3.89 0.01", "Ru 5.39 -2.43 3.83 0.01", "Ru -6.20 -2.36 1.52 0.00", "Ru -11.30 0.10 3.10 0.00", "Ru 6.68 -2.35 1.52 0.00"]}}, "run_times": ["PBEsol relaxations of a clean dipole's atoms and cell, in the DFT code (372 atoms): 186 s on one H100.", "PBEsol single point of a clean dipole, with a search for lower electronic states, in the DFT code, 9 runs (372 atoms): 141 to 150 s each on one H100.", "r²SCAN single point of a clean dipole, with a search for lower electronic states, in the DFT code, 9 runs (372 atoms): 264 to 285 s each on one H100.", "RPBE single point of a clean dipole, with a search for lower electronic states, in the DFT code, 9 runs (372 atoms): 148 to 157 s each on one H100.", "PBEsol relaxations of a clean dipole's atoms and cell, in the DFT code (372 atoms): 145 s on one H200."]}